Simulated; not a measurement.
{"formula": "MgTi2O5", "space_group": "Cmcm", "property": "relaxed structure and ground state", "method": {"name": "rVV10", "program": "VASP 6.6.1", "in_general": "The crystal is relaxed with density functional theory in VASP, a plane-wave PAW code, using rVV10, a nonlocal van der Waals functional, with spin. DFT starts from a learned potential's guess (PET-MAD or PET-OMat) where that lies near the starting structure, and from the starting structure too where the guess goes far. A few collinear magnetic orders are tried wherever a moment survives, and the relaxation keeps the starting symmetry unless such an order lowers it. All this is at 0 K, for perfectly ordered crystals, without zero-point energy, spin–orbit coupling or a Hubbard U. VASP gives the energies, forces and stresses, and our own optimiser moves the atoms and the cell, with the stress corrected for the finite cutoff.", "caveats": ["Real samples have Mg and Ti partly exchanged. This is the fully ordered structure."]}, "values": {"volume_Å3_per_atom": 11.71, "density_g_per_cm3": 3.55, "formation_energy_eV_per_atom": -3.202, "band_gap_eV": 2.77, "least_direct_gap_eV": 2.8, "magnetic_order": "none"}, "structure": {"cell": {"a": 3.758, "b": 9.836, "c": 10.135}, "sites": [["Mg", "4c", 0, 0.1951, 0.25], ["Ti", "8f", 0, 0.1324, 0.5678], ["O", "4c", 0, 0.7826, 0.25], ["O", "8f", 0, 0.0465, 0.1134], ["O", "8f", 0, 0.3142, 0.0624]], "relaxed_in": "rVV10", "starting_structure": "a calculated one from the Materials Project", "before_relaxation": {"space_group": "Cmcm", "cell": {"a": 3.741, "b": 9.735, "c": 10.001}, "sites": [["Mg", "4c", 0, 0.1964, 0.25], ["Ti", "8f", 0, 0.1333, 0.5667], ["O", "4c", 0, 0.7832, 0.25], ["O", "8f", 0, 0.0469, 0.1132], ["O", "8f", 0, 0.3134, 0.0621]]}}, "notes_on_the_results": {"notes": ["Relaxed MgTi₂O₅: space group Cmcm, 16 atoms in the primitive cell, 11.71 Å³ per atom, 3.55 g/cm³", "Neighbours: Mg has 6 O (2 at 2.01, 2 at 2.07 and 2 at 2.23 Å). Ti has 6 O at 1.82 to 2.22 Å [TiO₆ octahedron, uneven bonds, angles 77 to 106°]. O1 has 2 Ti at 2.03 Å and 2 Mg at 2.07 Å. O2 has 2 Ti at 1.82 and 2.02 Å and 1 Mg at 2.01 Å. O3 has 3 Ti (2 at 1.95 and 1 at 2.22 Å, the nearest two 149° apart) and 1 Mg at 2.23 Å. The shortest Ti–Ti distance is 2.94 Å, Mg–Ti 3.13 Å and Mg–Mg 3.76 Å.", "Formation energy: −3.202 eV per atom, from hcp Mg (space group P6_3/mmc), hcp Ti (space group P6_3/mmc) and O₂ molecules.", "Magnetism: no moments survive from a start with parallel spins.", "Band gap (rVV10): 2.77 eV, indirect, from Γ to the zone-boundary point k = (0, 1, 0). The least direct gap is 2.80 eV, at Γ. Here k is in the reciprocal axes of the conventional cell."]}, "run_times": {"this_calculation": ["VASP, rVV10 single point, 2 runs (16 atoms): 72 s (24 k-points, spin-polarised, light settings) and 74 s (108 k-points) on 32 vCPUs.", "The learned potential PET-OMat, finite-difference Hessian to precondition DFT's relaxation (16 atoms): 10 s on 4 vCPUs (Intel Xeon).", "VASP, rVV10 relaxation (16 atoms, 24 k-points, 4 steps): 2.1 min on 32 vCPUs (Intel Xeon).", "VASP, rVV10 single point with band energies (16 atoms, 48 k-points, bands at 93 k-points): 2.9 min on 32 vCPUs (AMD EPYC).", "Together these used 4.0 vCPU-hours."]}}